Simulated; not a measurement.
{"formula": "La4GaN2", "space_group": "Cmcm", "property": "Bader charges", "method": {"name": "r²SCAN, with Bader's analysis of the density", "program": "our DFT code", "known_error": "In our tests on over 100 crystals, our DFT code's and VASP's mean charges of an element differed by 0.01 e in the median, and by about 0.3 e at most, in perchlorates, where our DFT code's match a calculation with all the electrons."}, "notes": ["Sites are numbered by element in the order of the structure's list, and are given only where an element's atoms differ by 0.05 e or more.", "A Bader charge is not an oxidation state: in a salt it's usually smaller, and in an alloy it also counts how the atoms share the space.", "Our own script averages the atoms' charges, and gives any maximum of the density on a bond between two like atoms of a non-metal or metalloid to those atoms.", "Electrons between the atoms, as in an electride, count as an atom's unless the density has a maximum there.", "The remaining notes are on the crystal's structure and ground state.", "r²SCAN can give a metal moments that are too large, or that the real one lacks, and can choose the wrong order."], "caution": "The crystal's structure or ground state is in some doubt; see the notes after the results.", "values": {"mean_charges_e": {"La": 1.35, "Ga": -1.72, "N": -1.83}, "charges_of_unlike_sites_e": {"La1": 1.57, "La2": 1.01, "La3": 1.4}, "mean_basin_volumes_Å3": {"La": 24.4, "Ga": 34.4, "N": 17.2}}, "structure": {"cell": {"a": 3.848, "b": 12.819, "c": 13.504}, "sites": [["La", "4a", 0, 0, 0], ["La", "4c", 0, 0.4246, 0.25], ["La", "8f", 0, 0.2628, 0.6054], ["Ga", "4c", 0, 0.1083, 0.25], ["N", "8f", 0, 0.3625, 0.055]], "relaxed_in": "r²SCAN", "starting_structure": "a calculated one from the Alexandria database"}, "ground_state": {"method": "r²SCAN", "program": "our DFT code", "energy_above_hull_meV_per_atom": 87, "magnetic_order": "ferromagnetic", "kind_of_order_is_decided_in_this_method": false}, "notes_on_the_results": {"notes": ["The remaining notes are on the crystal's structure and ground state.", "The magnetic order is undecided, since a rougher run with opposed spins, which are slight within the atomic spheres, ended near or below parallel spins and wasn't followed up."]}, "run_times": {"this_property": ["Our DFT code, r²SCAN single point with Bader charges, 2 runs (14 atoms, 324 k-points, spin-polarised): 57 to 94 s each on 16 vCPUs (AMD EPYC)."]}}